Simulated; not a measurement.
{"formula": "AuBr", "space_group": "P4_2/ncm", "property": "Bader charges", "method": {"name": "r²SCAN+rVV10, with Bader's analysis of the density", "program": "our DFT code", "known_error": "In our tests on over 100 crystals, our DFT code's and VASP's mean charges of an element differed by 0.01 e in the median, and by about 0.3 e at most, in perchlorates, where our DFT code's match a calculation with all the electrons."}, "notes": ["A Bader charge is not an oxidation state: in a salt it's usually smaller, and in an alloy it also counts how the atoms share the space.", "Our own script averages the atoms' charges, and gives any maximum of the density on a bond between two like atoms of a non-metal or metalloid to those atoms.", "The values leave out spin–orbit coupling.", "The remaining notes are on the crystal's structure and ground state.", "In our tests on compounds of Rh, Ir, Pd, Pt or Au with oxygen or a halogen, the gap in r²SCAN+rVV10 was typically 30 to 50% narrower than HSE06's, which may itself be too wide."], "structure": {"origin_choice": 2, "cell": {"a": 4.156, "c": 12.6}, "sites": [["Au", "4c", 0, 0, 0.5], ["Br", "4e", 0.25, 0.25, 0.1584]], "relaxed_in": "r²SCAN+rVV10", "starting_structure": "a measured one from the Crystallography Open Database"}, "values": {"mean_charges_e": {"Au": 0.21, "Br": -0.21}, "mean_basin_volumes_Å3": {"Au": 23.1, "Br": 31.3}}, "ground_state": {"method": "r²SCAN+rVV10", "program": "our DFT code", "energy_above_hull_meV_per_atom": 8, "magnetic_order": "none"}, "notes_on_the_results": {"notes": ["The remaining notes are on the crystal's structure and ground state.", "An estimate puts this formula's other structure higher. It rests on a stored DFT result in our DFT code's r²SCAN+D4, shifted by a fit to the scale of our DFT code's r²SCAN+rVV10. Only the shift depends on a structure that a learned potential relaxed."]}, "run_times": {"this_property": ["Our DFT code, r²SCAN+rVV10 single point with Bader charges (8 atoms, 243 k-points): 15 s on 4 vCPUs (AMD EPYC)."]}}